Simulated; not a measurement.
{"formula": "RbKCuBr4", "space_group": "P2_1/m", "property": "magnetic ground state among collinear orders", "method": {"name": "r²SCAN+U+rVV10 (U = 3 eV on Cu)", "program": "dft", "known_error": "It can choose the wrong order, or give one to a crystal that really has none, and on three antiferromagnets of divalent Cu in our tests, r²SCAN with a U made the strongest coupling 1.3 to 1.9 times the measured one. Its competing phases and elements may have used any of our builds. Put on one zero, their energies agreed within 0.13 meV per atom in nine of ten, but about one magnetic run in fifty ended in another state."}, "notes": ["The moments are spins alone, and a site's is that within a sphere whose radius is about 0.4 of its atom's shortest bond.", "A label such as Br3 counts that element's sites, in the structure's order.", "In our tests on five chlorides and bromides, the gap in r²SCAN with a U was up to 1.5 eV too narrow."], "caution": "Some of these results are doubtful; see the notes after them.", "structure": {"cell": {"a": 7.235, "b": 6.824, "c": 9.495, "beta": 108.74}, "sites": [["Rb", "2e", 0.201, 0.25, 0.4173], ["K", "2e", 0.27, 0.25, 0.9524], ["Cu", "2e", 0.706, 0.25, 0.7973], ["Br", "2e", 0.8836, 0.25, 0.0615], ["Br", "2e", 0.9142, 0.25, 0.6419], ["Br", "4f", 0.4761, 0.5055, 0.7361]], "relaxed_in": "r²SCAN+U+rVV10 (U = 3 eV on Cu)", "starting_structure": "a calculated one from the Alexandria database"}, "values": {"magnetic_order": "antiferromagnetic", "kind_of_order_is_decided_in_this_method": true, "net_moment_μB_per_formula_unit": 0.0, "site_moments_μB": {"Cu": [0.43, -0.43], "Br3": [0.1, -0.1]}, "list_of_orders": [{"order": "the ground state's order (spins opposed in half of the Cu–Cu pairs at 5.86 Å, half at 6.46 Å, half at 6.54 Å and all at 7.21 Å)", "energy_meV_per_magnetic_atom": -33}, {"order": "spins opposed in half of the Cu–Cu pairs at 5.86 Å, half at 6.46 Å, half at 6.54 Å and none at 7.21 Å", "energy_meV_per_magnetic_atom": -33}, {"order": "parallel spins", "energy_meV_per_magnetic_atom": 0}, {"order": "spins opposed in all of the Cu–Cu pairs at 5.86 Å, none at 6.46 Å, none at 6.54 Å and all at 7.21 Å", "energy_meV_per_magnetic_atom": 0.1}]}, "ground_state": {"method": "r²SCAN+U+rVV10", "program": "dft", "energy_above_hull_meV_per_atom": 19}, "notes_on_the_results": {"notes": ["By their coarse meshes of k-points, the list's energies can be several meV off.", "Spins are opposed in half of the Cu–Cu pairs at 5.83 Å and in half at 6.45 Å. The spins form alternating (110) layers, 4.8 Å apart.", "This is the lowest state found from 11 collinear starts. The list's distances and energies, per Cu, are from rougher runs with fewer k-points, on the structure relaxed from parallel spins. With the two compared states relaxed and with the full k-points, this state lies 41 meV per Cu below parallel spins. The list leaves out further states, from +0.3 up.", "The electrons with a U may settle in several states, and this is the lowest that a search found in this cell."]}}